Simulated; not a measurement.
{"material": "amorphous Si₀.₇Al₀.₃O₁.₅₉N₀.₁₈ on GaN", "family": "amorphous insulators on GaN and silicon carbide", "design": {"channel": "GaN", "host": "Si", "guest": "Al", "share": 0.3, "nitrogen": 0.1}, "what": "band alignment of amorphous Si₀.₇Al₀.₃O₁.₅₉N₀.₁₈ on GaN(0001)", "method": "The line-up is the mean of 10 stacks in r²SCAN, and the insulator's edges are the median of 6 vibrating cells in dielectric-dependent PBE0. All were quenched with the learned potential PET-MAD. The channel's edges are HSE06's, with spin–orbit coupling. The code is our DFT code, but for the channel's lattice and spin–orbit shift and the permittivity, which are VASP's. The interfaces are abrupt, with no interlayer. A stack has a gap if r²SCAN gives it over 0.3 eV at its one k-point. The others are averaged in, and the barriers are unsound if they are the majority. The optical permittivity is from r²SCAN in VASP.", "check_against_measurements": {"summary": "Barriers for holes were compared with 18 photoemission values from three groups, mostly of simple oxides on GaN. A change of insulator within one group's values was 0.63 eV off, against 1.03 eV for predicting no change, but among the metal oxides alone it was hardly better than predicting no change. Barriers for electrons failed the same check (1.6 eV off, no better than no change), and oxynitrides, the interface's own dipole and the other properties are unchecked.", "properties": {"barrier for holes": {"bar": "missed, with an error in a change of 0.63 eV, where 0.5 was allowed and predicting no change gives 1.03", "least_change_taken_as_resolved": "0.65 eV"}}, "failed": {"barrier for electrons": "an error in a change of 1.63 eV, against a bar of 0.50 and 1.60 for predicting no change"}}, "known_limit": "Against 12 measured cases on GaN and SiC, ten of this method's conduction edges were within about 0.8 eV, as often high as low. MgO's was about 3 eV too low, and that of an oxide of Al and Ti 1.5 eV too high. So a change in the barrier for electrons between insulators was no better than predicting none.", "caveats": ["By our own rule, a cell is partly crystallised if its cations' strongest Bragg peak is over half a perfect crystal's. Glassy ones have 0.15 to 0.4 of it, and some lie between.", "The hybrid's gaps of these glasses can miss those of real films by about 2 eV either way. Silica's is 9.9 eV against a measured 8.9 (Afanas'ev and Stesmans, 2000), and MgO's barriers on GaN are 2.3 eV for holes and 0.1 for electrons, against a measured 1.2 and 2.8 (Supardan and colleagues, 2019)."], "against_photoemission": "This very pair wasn't compared. In the check's SiO₂ on GaN, the barrier for holes is within 0.1 eV of the median of 2 series of measurements (whose values span 1.2 eV). Nitrogen moves the valence edge, and this design may miss by another amount.", "percent_of_stacks_with_a_gap": 80.0, "channel_gap_ev": 3.154, "values": {"electron_barrier_ev": 3.928, "hole_barrier_ev": 1.002, "insulator_gap_ev": 8.084, "density_g_cm3": 2.367, "optical_permittivity": 2.336}, "standard_errors_of_sampling": {"electron_barrier_ev": 0.281, "hole_barrier_ev": 0.268, "insulator_gap_ev": 0.257, "density_g_cm3": 0.037, "optical_permittivity": 0.023}, "partly_crystallised_but_counted_with_the_rest": {"stacks": "0 of 10", "cells_of_the_glass": "0 of 6"}, "definitions": "The barrier for holes is the channel's valence edge less the insulator's, and that for electrons is the insulator's conduction edge less the channel's. By our own rule, the glass's valence edge passes over one filled level for every 20 anions, which in oxides usually puts it 0.2 to 0.7 eV under the highest, and with nitrogen can put it further. Its conduction edge passes over up to as many empty levels that are spread over fewer than ten atoms.", "run_times": ["r²SCAN and HSE06 on the channel's crystal in our DFT code (4 atoms): 11 s on 16 vCPUs (Intel Xeon).", "melt, quench and vibrations of the glass with PET-MAD, 6 runs (119 atoms): 1,341 to 2,160 s each on 4 vCPUs (AMD EPYC, Intel Xeon).", "r²SCAN relaxation of the glass in our DFT code, 6 runs (119 atoms): 107 to 405 s each on 16 vCPUs (AMD EPYC, Intel Xeon).", "levels of the glass in our DFT code, once with HSE06 and twice with dielectric-dependent PBE0, 6 runs (119 atoms): 224 to 442 s each on 16 vCPUs (AMD EPYC, Intel Xeon).", "melt and quench of the insulator on the channel with PET-MAD, 10 runs (303 atoms): 1,388 to 3,026 s each on 16 vCPUs (AMD EPYC).", "r²SCAN relaxation of the stack in our DFT code, 10 runs (393 atoms): 323 to 1,605 s each on 16 vCPUs (Intel Xeon)."]}